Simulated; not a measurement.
{"material": "amorphous SiO₂/largely crystalline HfO₂ with an oxide layer of 50% Al and 50% Po", "family": "dipole layers between amorphous silica and largely crystalline hafnia", "design": {"dopant": "Al", "codopant": "Po", "share": 50}, "added_cations_1e14_per_cm2": {"Al": 3.63, "Po": 3.63}, "method": "Learned potentials made this structure. NEP89 quenched the two films, and PET-MAD relaxed them, and then, with every mass set to 25 u, melted the middle of the stack at 5000 K, held it at 3200 K for 4.5 ps, cooled it to 1400 K in 9 ps and then to 100 K, and relaxed it. r²SCAN at 500 eV (PAW, Γ point, dipole correction) then relaxed it for up to 12 steps, towards 0.12 eV/Å. Atoms tagged 0 stayed where the potentials put them, and those tagged 2 moved as one body. The undoped stacks' and crystalline oxides' values were calculated beforehand in the DFT code, with the same PAW files. A threshold shift is the vacuum step of a blank, which is the same stack with a layer of HfO₂, less this stack's.", "check_against_measurements": "This method missed its check: for six elements, differences between mean shifts were 0.32 V off, where 0.25 was allowed and predicting no change gives 0.44. That supports a large change's direction, and not its size. The other quantities are unchecked. Measured with Al alone, in other stacks: +40 mV for each 10¹⁴/cm² (Suarez-Segovia et al., IEEE Electron Device Letters), and +0.12 V for 0.56 nm of its oxide (Zheng et al., IEEE Transactions on Electron Devices, 2022). No measured shift was compared for Po.", "limits": "There is no silicon channel, gate metal or fixed charge, and the layer was put at the interface by hand. The potentials have no explicit long-range electrostatics. PET-MAD's energies favour large dipoles more than r²SCAN's do, so it probably exaggerates differences between layers. The slab's free faces can set its gap. The melt's height is fixed by an assumed volume for each oxide, which the added thickness mostly repeats.", "note": "This is one small glass. Its step scatters from glass to glass by 0.6 to 1.2 V, depending on the layer, so only the mean of many is a prediction. A state's shares are as the DFT code divides it among the atoms, and another division would give other shares.", "zero_of_the_shifts": "The blank only adds HfO₂ to HfO₂, which should shift nothing, yet its vacuum step lies 0.26 ± 0.05 V from that of the stack with no layer, for an unknown cause. So the zero of these shifts is unsure by about that much, and those from the blank were mostly more negative than the measured ones.", "threshold_shift_of_all_cells_V": {"mean": -0.625, "standard_error": 0.078, "cells": 123, "mean_from_the_stack_with_no_layer": -0.358}, "r2SCAN": {"vacuum_step_hafnia_less_silica_eV": -0.284, "slab_gap_eV": 3.019, "highest_filled_state_shares": {"Si": 0.0, "O": 0.96, "Hf": 0.04, "Al": 0.0, "Po": 0.0}, "lowest_empty_state_shares": {"Si": 0.0, "O": 0.47, "Hf": 0.07, "Al": 0.0, "Po": 0.45}, "threshold_shift_V": -1.121, "largest_force_left_eV_per_angstrom": 0.429, "dopants": {"Al": {"effective_coordination_number": 3.81, "oxygen_bond_angstrom": 1.764, "share_of_its_oxygens_on_Si": 0.71, "share_of_its_oxygens_on_Hf": 0.21}, "Po": {"effective_coordination_number": 4.3, "oxygen_bond_angstrom": 2.141, "share_of_its_oxygens_on_Si": 0.12, "share_of_its_oxygens_on_Hf": 0.88}}, "Si_O_Si_bridges": 41, "oxygens_on_one_Si": 14, "O_O_bonds": 0}, "structure_from_the_learned_potentials": {"cell_angstrom": [10.5, 10.5, 29.0], "elements": "Si O Si O O Si Si O Si O O O O Si O Si O O O O Si O Si O O Si Si Si O O O O Si O O Si O O O Si O O O Si O Si O O O O O O O Si Si O O O O O O O Si Si Si O Si O O Si O O O Hf O O O Hf Hf O Hf O O O O O O O O O O Hf O O O Hf O O O Hf O O O O O Hf O O O Hf O Hf O Hf Hf O Hf O O O O O Hf Hf O Hf Hf O O O Hf O Hf Hf O O Hf O O O Hf O Hf Hf O Al Al Al Po O O O O Po Po Al O O O O O O O O O Po", "tags": "0000110001101111111110100001111010101101010011010100110011100000000011001221112122121221222111111121221122212212212212111222111122122112212221111111111111111111111111", "positions_angstrom": [[4.75, 7.036, 8.724], [2.42, 5.132, 5.978], [0.911, 1.338, 6.243], [9.968, 1.146, 5.474], [8.247, 0.572, 12.085], [7.352, 5.68, 9.39], [4.015, 5.354, 6.356], [6.361, 6.863, 8.934], [9.177, 10.267, 5.907], [10.066, 7.842, 9.689], [4.766, 0.8, 12.656], [8.077, 5.046, 8.077], [2.276, 5.592, 13.067], [4.238, 0.323, 11.181], [8.556, 4.535, 12.297], [9.342, 7.388, 11.042], [2.444, 4.318, 10.692], [10.313, 6.91, 12.238], [4.662, 0.928, 9.728], [1.862, 8.95, 9.596], [1.496, 4.749, 9.458], [4.184, 5.686, 7.965], [3.942, 7.842, 11.54], [8.884, 2.545, 8.189], [4.571, 6.675, 5.568], [6.017, 2.934, 6.331], [1.333, 4.062, 6.572], [7.732, 1.786, 11.12], [8.705, 2.653, 17.985], [6.032, 6.373, 17.891], [4.681, 9.247, 11.178], [9.097, 10.41, 7.547], [9.84, 3.916, 11.424], [2.568, 8.235, 5.587], [7.084, 7.472, 19.93], [8.727, 3.839, 7.216], [0.192, 9.83, 12.023], [7.145, 1.202, 9.744], [7.56, 3.459, 6.126], [1.987, 7.193, 16.253], [10.188, 4.301, 6.578], [6.104, 4.973, 13.04], [1.618, 2.688, 5.737], [0.97, 7.788, 8.94], [1.593, 6.301, 9.045], [9.325, 10.114, 11.28], [4.386, 8.223, 7.664], [6.603, 4.574, 10.33], [6.209, 0.022, 7.583], [9.717, 0.386, 9.884], [0.701, 8.116, 7.405], [10.209, 9.089, 5.387], [10.467, 4.58, 10.075], [2.187, 4.163, 12.313], [6.171, 10.5, 5.953], [0.667, 1.459, 7.843], [8.32, 6.289, 10.514], [6.702, 2.658, 11.974], [4.01, 7.048, 10.144], [5.818, 1.536, 5.492], [7.659, 10.104, 5.377], [1.819, 3.884, 8.093], [4.148, 8.184, 6.041], [5.887, 1.155, 8.692], [1.2, 8.951, 6.101], [4.926, 4.071, 5.938], [9.696, 1.158, 8.433], [5.078, 9.391, 5.452], [0.564, 3.671, 12.463], [6.921, 4.263, 11.905], [1.77, 10.483, 6.113], [5.759, 2.565, 7.902], [6.826, 6.222, 15.243], [4.417, 2.606, 23.199], [0.417, 9.61, 21.61], [1.144, 6.128, 17.261], [6.561, 0.625, 15.191], [2.422, 9.544, 18.907], [7.083, 7.856, 22.096], [1.612, 7.932, 19.953], [4.419, 6.105, 23.198], [3.274, 0.857, 23.62], [3.436, 6.47, 15.953], [5.716, 7.855, 23.568], [9.964, 5.361, 19.067], [0.419, 6.108, 21.61], [5.667, 9.609, 21.612], [10.412, 3.496, 15.524], [0.464, 4.356, 23.565], [8.193, 2.606, 21.807], [8.195, 6.106, 21.805], [3.853, 4.745, 17.235], [8.491, 7.758, 17.5], [1.921, 0.75, 20.026], [3.465, 6.032, 18.826], [5.066, 7.021, 19.633], [7.971, 8.861, 15.161], [2.18, 3.682, 17.357], [8.523, 4.356, 23.618], [6.288, 2.716, 19.323], [5.664, 2.607, 21.612], [3.275, 7.857, 23.62], [8.721, 5.077, 16.933], [7.694, 3.316, 14.948], [0.414, 2.605, 21.608], [9.668, 2.605, 23.195], [3.272, 4.357, 23.623], [2.656, 0.527, 11.357], [5.714, 4.355, 23.568], [9.671, 9.605, 23.198], [2.392, 8.193, 12.095], [9.668, 6.105, 23.195], [0.467, 0.857, 23.567], [8.069, 6.088, 18.818], [1.832, 4.356, 22.094], [2.945, 9.607, 21.808], [0.013, 4.002, 17.479], [5.667, 6.106, 21.611], [6.176, 2.013, 17.388], [4.125, 8.655, 19.432], [1.863, 4.237, 19.999], [8.525, 0.858, 23.623], [4.419, 9.607, 23.197], [7.082, 0.856, 22.097], [7.129, 4.468, 19.784], [1.39, 6.086, 19.378], [4.98, 5.978, 14.354], [5.586, 9.368, 17.249], [2.942, 2.607, 21.81], [2.946, 6.105, 21.808], [2.504, 2.457, 19.12], [5.715, 0.858, 23.57], [1.831, 0.856, 22.093], [6.624, 7.909, 16.561], [0.256, 9.973, 18.327], [8.194, 9.607, 21.814], [1.834, 7.856, 22.094], [7.184, 1.091, 19.933], [8.525, 7.854, 23.622], [0.466, 7.858, 23.566], [7.081, 4.356, 22.094], [4.399, 3.346, 18.815], [4.844, 0.619, 16.718], [7.876, 1.809, 16.224], [4.77, 4.379, 15.58], [0.331, 1.958, 14.759], [1.339, 7.064, 13.119], [1.673, 9.626, 11.179], [9.725, 9.341, 16.537], [8.407, 0.091, 17.555], [8.454, 8.726, 11.381], [3.897, 1.061, 15.158], [1.18, 7.435, 14.853], [8.545, 5.1, 14.889], [6.521, 9.675, 13.77], [3.285, 1.539, 13.594], [0.548, 2.265, 18.411], [5.435, 8.292, 14.84], [3.381, 0.788, 18.068], [2.134, 8.563, 17.113], [9.089, 2.62, 10.848], [1.584, 1.271, 13.949], [9.604, 0.905, 15.448], [3.233, 3.167, 12.953], [4.639, 7.076, 12.713], [9.5, 1.006, 19.212]]}, "structure_after_r2SCAN": {"cell_angstrom": [10.5, 10.5, 29.0], "elements": "Si O Si O O Si Si O Si O O O O Si O Si O O O O Si O Si O O Si Si Si O O O O Si O O Si O O O Si O O O Si O Si O O O O O O O Si Si O O O O O O O Si Si Si O Si O O Si O O O Hf O O O Hf Hf O Hf O O O O O O O O O O Hf O O O Hf O O O Hf O O O O O Hf O O O Hf O Hf O Hf Hf O Hf O O O O O Hf Hf O Hf Hf O O O Hf O Hf Hf O O Hf O O O Hf O Hf Hf O Al Al Al Po O O O O Po Po Al O O O O O O O O O Po", "tags": "0000110001101111111110100001111010101101010011010100110011100000000011001221112122121221222111111121221122212212212212111222111122122112212221111111111111111111111111", "positions_angstrom": [[4.75, 7.036, 8.724], [2.42, 5.132, 5.978], [0.911, 1.338, 6.243], [9.968, 1.146, 5.474], [8.22, 0.691, 12.087], [7.369, 5.693, 9.387], [4.015, 5.354, 6.356], [6.361, 6.863, 8.934], [9.177, 10.267, 5.907], [10.06, 7.777, 9.665], [4.822, 1.214, 12.231], [8.077, 5.046, 8.077], [1.946, 5.663, 12.82], [4.153, 0.418, 11.01], [8.814, 4.642, 12.27], [9.273, 7.496, 11.022], [2.573, 4.262, 10.64], [10.186, 7.148, 12.3], [4.542, 0.811, 9.496], [1.793, 9.017, 9.554], [1.593, 4.762, 9.45], [4.184, 5.686, 7.965], [3.893, 7.941, 11.548], [8.884, 2.545, 8.189], [4.571, 6.675, 5.568], [6.017, 2.934, 6.331], [1.333, 4.062, 6.572], [7.705, 1.944, 11.172], [9.152, 3.286, 17.78], [6.515, 7.072, 17.623], [4.628, 9.368, 11.292], [9.097, 10.41, 7.547], [9.971, 3.855, 11.443], [2.568, 8.235, 5.587], [7.609, 8.186, 19.624], [8.727, 3.839, 7.216], [0.156, 9.968, 12.04], [7.014, 1.32, 9.864], [7.56, 3.459, 6.126], [2.317, 7.628, 16.004], [10.188, 4.301, 6.578], [6.432, 5.474, 12.892], [1.618, 2.688, 5.737], [0.97, 7.788, 8.94], [1.656, 6.324, 9.073], [9.281, 10.22, 11.295], [4.386, 8.223, 7.664], [6.746, 4.525, 10.335], [6.209, 0.022, 7.583], [9.694, 0.434, 9.885], [0.701, 8.116, 7.405], [10.209, 9.089, 5.387], [10.615, 4.578, 10.157], [2.299, 4.235, 12.254], [6.171, 10.5, 5.953], [0.667, 1.459, 7.843], [8.262, 6.368, 10.542], [6.885, 2.88, 12.18], [4.038, 7.147, 10.152], [5.818, 1.536, 5.492], [7.659, 10.104, 5.377], [1.819, 3.884, 8.093], [4.148, 8.184, 6.041], [5.887, 1.155, 8.692], [1.2, 8.951, 6.101], [4.926, 4.071, 5.938], [9.696, 1.158, 8.433], [5.078, 9.391, 5.452], [0.702, 3.422, 12.496], [7.149, 4.471, 11.94], [1.77, 10.483, 6.113], [5.759, 2.565, 7.902], [7.438, 6.868, 14.964], [4.975, 3.285, 22.894], [0.975, 10.288, 21.306], [1.59, 6.595, 17.098], [6.936, 1.444, 14.974], [2.812, 10.166, 18.489], [7.641, 8.535, 21.792], [2.1, 8.625, 19.645], [4.978, 6.783, 22.893], [3.832, 1.535, 23.316], [3.741, 6.89, 15.686], [6.274, 8.533, 23.264], [10.424, 6.002, 18.88], [0.977, 6.787, 21.306], [6.225, 10.287, 21.308], [10.868, 4.059, 15.306], [1.022, 5.034, 23.261], [8.751, 3.285, 21.503], [8.753, 6.785, 21.501], [4.292, 5.346, 17.116], [9.04, 8.419, 17.148], [2.453, 1.338, 19.703], [3.973, 6.72, 18.608], [5.559, 7.782, 19.333], [8.229, 9.64, 14.862], [2.683, 4.209, 17.073], [9.081, 5.035, 23.314], [6.808, 3.376, 19.102], [6.222, 3.286, 21.307], [3.833, 8.536, 23.315], [9.24, 5.717, 16.714], [8.081, 4.042, 14.8], [0.972, 3.284, 21.303], [10.227, 3.284, 22.89], [3.831, 5.036, 23.319], [2.586, 0.622, 11.257], [6.273, 5.034, 23.263], [10.23, 10.284, 22.894], [2.323, 8.313, 11.987], [10.226, 6.784, 22.891], [1.025, 1.536, 23.263], [8.574, 6.756, 18.567], [2.39, 5.035, 21.79], [3.503, 10.286, 21.504], [0.51, 4.616, 17.256], [6.226, 6.784, 21.306], [6.616, 2.623, 17.208], [4.578, 9.378, 18.995], [2.377, 4.892, 19.686], [9.084, 1.537, 23.318], [4.977, 10.285, 22.893], [7.64, 1.535, 21.792], [7.631, 5.15, 19.497], [1.823, 6.742, 19.198], [5.477, 6.511, 14.325], [6.153, 10.064, 16.981], [3.5, 3.286, 21.505], [3.504, 6.784, 21.504], [2.969, 3.064, 18.857], [6.273, 1.537, 23.265], [2.39, 1.534, 21.789], [7.166, 8.545, 16.275], [0.722, 10.68, 17.856], [8.752, 10.285, 21.51], [2.392, 8.535, 21.79], [7.735, 1.734, 19.647], [9.083, 8.532, 23.318], [1.024, 8.536, 23.262], [7.639, 5.035, 21.79], [4.873, 3.935, 18.632], [5.348, 1.213, 16.502], [8.316, 2.51, 16.0], [5.358, 4.952, 15.556], [0.702, 2.573, 14.354], [1.306, 7.239, 13.011], [1.593, 9.735, 11.112], [10.125, 10.064, 16.098], [8.86, 0.75, 17.235], [8.407, 8.856, 11.266], [4.566, 0.768, 14.68], [1.331, 7.706, 14.702], [9.088, 5.716, 14.708], [6.414, 10.388, 13.755], [3.572, 1.722, 13.481], [0.989, 2.922, 18.247], [5.73, 8.636, 14.71], [3.728, 1.428, 17.596], [2.463, 9.049, 16.751], [9.117, 2.658, 10.821], [2.02, 1.502, 14.21], [9.887, 1.582, 15.004], [3.4, 3.419, 13.016], [4.418, 7.126, 12.771], [9.952, 1.598, 18.908]]}, "run_times": ["melt and quench of 2 cells with the learned potential PET-MAD, 64 runs (166 atoms): 2,505 to 5,119 s each on 4 vCPUs (AMD EPYC, Intel Xeon).", "r²SCAN relaxation, 127 runs (166 atoms): 404 to 3,787 s each on 16 vCPUs (AMD EPYC, Intel Xeon).", "HSE06 single point, 4 runs (166 atoms): 652 to 1,815 s each on 16 vCPUs (AMD EPYC, Intel Xeon)."]}